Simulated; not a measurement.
{"formula": "Hf2Ni9Al", "space_group": "P4/mmm", "property": "Bader charges", "method": {"name": "r²SCAN, with Bader's analysis of the density", "program": "our DFT code", "known_error": "In our tests on over 100 crystals, our DFT code's and VASP's mean charges of an element differed by 0.01 e in the median, and by about 0.3 e at most, in perchlorates, where our DFT code's match a calculation with all the electrons."}, "notes": ["Sites are numbered by element in the order of the structure's list, and are given only where an element's atoms differ by 0.05 e or more.", "A Bader charge is not an oxidation state: in a salt it's usually smaller, and in an alloy it also counts how the atoms share the space.", "Our own script averages the atoms' charges, and gives any maximum of the density on a bond between two like atoms of a non-metal or metalloid to those atoms.", "Electrons between the atoms, as in an electride, count as an atom's unless the density has a maximum there.", "The values leave out spin–orbit coupling."], "caution": "The crystal's structure or ground state is in some doubt; see the notes after the results.", "structure": {"cell": {"a": 3.657, "c": 10.796}, "sites": [["Hf", "2g", 0, 0, 0.326], ["Ni", "1c", 0.5, 0.5, 0], ["Ni", "2e", 0, 0.5, 0.5], ["Ni", "2h", 0.5, 0.5, 0.3278], ["Ni", "4i", 0, 0.5, 0.1547], ["Al", "1a", 0, 0, 0]], "relaxed_in": "r²SCAN", "starting_structure": "a calculated one from the Alexandria database"}, "values": {"mean_charges_e": {"Hf": 1.59, "Ni": -0.57, "Al": 1.98}, "charges_of_unlike_sites_e": {"Ni1": -0.5, "Ni2": -0.52, "Ni3": -0.54, "Ni4": -0.64}, "mean_basin_volumes_Å3": {"Hf": 11.8, "Ni": 12.8, "Al": 5.3}}, "ground_state": {"method": "r²SCAN", "program": "our DFT code", "energy_above_hull_meV_per_atom": 11, "magnetic_order": "ferromagnetic", "kind_of_order_is_decided_in_this_method": false}, "notes_on_the_results": {"notes": ["The remaining notes are on the crystal's structure and ground state.", "The magnetic order is undecided, since the lowest states are too close to rank with confidence. DFT often gives a metal weak moments that the real one lacks, so this one's may not be real."]}, "run_times": {"this_property": ["Our DFT code, r²SCAN single point with Bader charges (12 atoms, 784 k-points, spin-polarised): 59 s on 16 vCPUs (AMD EPYC)."]}}